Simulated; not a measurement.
{"formula": "BaRuIrO6", "space_group": "P312", "property": "relaxed structure and formation energy", "method": {"name": "r²SCAN", "program": "Our DFT code, and our DFT code for spin–orbit coupling, in r²SCAN's locally collinear form", "known_error": "On oxides and halides in our tests, it missed measured formation enthalpies by 0.07 eV per atom and volumes by 1% on average. Its competing phases and elements may have used any of our builds. Put on one zero, their energies agreed within 0.13 meV per atom in nine of ten, but about one magnetic run in fifty ended in another state."}, "notes": ["A learned potential took the relaxation's first steps, and DFT finished it. No distortion of lower symmetry was looked for, except any that an order of spins or orbitals brings, so the crystal may be unstable against one.", "The values with spin–orbit coupling rest on a further run, with no atom moved and the spins started along c. All the others leave it out. In our tests on six compounds, our DFT code and VASP differed by 0.01 eV per atom on average in the coupling's effect on the formation energy.", "The hull is built from a list of measured and predicted phases of these elements, in the same method. Most of those were relaxed by a learned potential and then loosely by DFT, which in a few left the potential's cell as it was.", "In our tests the cohesive energies of 22 transition metals missed by 0.4 eV per atom on average, and a compound carries its elements' errors in proportion.", "The formation energy is relative to bcc Ba, hcp Ru, fcc Ir and O₂ molecules.", "Our list of phases has no other structure of this formula, so none was compared.", "Its gap is called direct or indirect in the zone of the magnetic cell, which is twice as large as the crystal's primitive cell and folds its bands.", "Its two gaps alone don't show whether spin–orbit coupling has inverted the bands.", "With spin–orbit coupling a gap in r²SCAN is usually too narrow, unless the bands are inverted, so it needn't be nearer the real one than the gap without.", "The magnetic orders were compared without spin–orbit coupling, which is strong on Ru and Ir, and can change which is lowest.", "r²SCAN can choose the wrong magnetic order, or give one to a crystal that really has none."], "caution": "Some of these results are doubtful; see the notes after them.", "structure": {"cell": {"a": 5.289, "c": 5.586}, "sites": [["Ba", "1a", 0, 0, 0], ["Ru", "1d", "1/3", "2/3", 0.5], ["Ir", "1f", "2/3", "1/3", 0.5], ["O", "6l", 0.0018, 0.3897, 0.6896]], "relaxed_in": "r²SCAN", "before_relaxation": {"source": "a calculated one from the Alexandria database", "space_group": "P312", "cell": {"a": 5.374, "c": 5.602}, "sites": [["Ba", "1a", 0, 0, 0], ["Ru", "1d", "1/3", "2/3", 0.5], ["Ir", "1f", "2/3", "1/3", 0.5], ["O", "6l", 0.0013, 0.3911, 0.6897]]}}, "values": {"formation_energy_eV_per_atom": -1.534, "energy_above_hull_meV_per_atom": 14, "cohesive_energy_eV_per_atom": 5.15, "band_gap_eV": 0.55, "gap_is_direct": false, "least_direct_gap_eV": 0.59, "density_g_per_cm3": 6.46, "volume_Å3_per_atom": 15.03, "magnetic_order": "antiferromagnetic", "kind_of_order_is_decided_in_this_method": true, "net_moment_μB_per_formula_unit": 0.0, "formation_energy_with_spin_orbit_eV_per_atom": -1.544, "band_gap_with_spin_orbit_eV": 0.11, "dimensions_of_bonding": 3, "is_polar": false, "nearest_neighbours_Å": {"Ru–O": 1.94, "Ir–O": 1.96, "Ba–O": 2.69}, "neighbours": {"Ba": "6 O at 2.69 Å [BaO₆ octahedron, angles 83 to 97°]", "Ru": "6 O at 1.94 Å [RuO₆ octahedron, angles 77 to 98°]", "Ir": "6 O at 1.96 Å [IrO₆ octahedron, angles 77 to 98°]", "O": "1 Ru at 1.94 Å, 1 Ir at 1.96 Å (Ru–O–Ir 103°) and 1 Ba at 2.69 Å"}, "shortest_distances_of_other_pairs_Å": {"Ru–Ir": 3.05}, "lowest_mixture_of_other_formulas": [{"formula": "BaRu2O6", "space_group": "P-31m", "share_of_atoms": 0.5, "formation_energy_eV_per_atom": -1.666, "structure_is_by_analogy": true}, {"formula": "Ba4Ir6O19", "space_group": "I23", "share_of_atoms": 0.302, "formation_energy_eV_per_atom": -1.574, "structure_is_by_analogy": true}, {"formula": "Ba2Ir7O18", "space_group": "P-1", "share_of_atoms": 0.188, "formation_energy_eV_per_atom": -1.274, "structure_is_by_analogy": true}, {"formula": "O2", "space_group": "C2/m", "share_of_atoms": 0.01, "formation_energy_eV_per_atom": -0.028, "structure_is_from": "the Materials Project"}], "energy_above_that_mixture_meV_per_atom": 14}, "notes_on_the_results": {"notes": ["Through its 6 O, Ba shares corners with 6 Ru and 6 Ir. Through its 6 O, Ru shares edges with 3 Ir, and corners with 6 Ba. Through its 6 O, Ir shares edges with 3 Ru, and corners with 6 Ba.", "The relaxed crystal is itself among the listed phases, one from Alexandria.", "Without a U, the gap in r²SCAN of a compound with moments on an open d shell can be several times too narrow.", "The two runs' gaps are 0.11 eV with the coupling and 0.57 eV without it. The gap with the coupling is given as it stands, so its difference from the ground state's own gap includes the change of PAW data.", "With spin–orbit coupling, Ir's spin density can point many ways within each atom, and r²SCAN has no unique form for that. The run with it takes the locally collinear form, which follows the spin's direction at each point. The gap and Ir's spin can depend strongly on that choice, and on the code. The projected form, which is our DFT code's default and takes only the spin along one axis, tends to give narrower gaps, and the multicollinear form wider ones. None is known to be the most accurate. We haven't tested this form's energies or densities of states against another code."]}, "run_times": {"relaxation_and_ground_state": ["The learned potential PET-MAD, first guess at the structure, which DFT may not use (9 atoms): 11 s on 4 vCPUs (AMD EPYC).", "Our DFT code, r²SCAN single point, 2 runs (spin-polarised): 24 s (9 atoms, 81 k-points) and 46 s (18 atoms, 75 k-points, light settings) on 4 vCPUs (AMD EPYC).", "Our DFT code, r²SCAN relaxation (9 atoms, 150 k-points, spin-polarised, 6 steps): 13 s on 16 vCPUs (AMD EPYC).", "Our DFT code, r²SCAN single point, 8 runs: from 8 s (9 atoms, 150 k-points, light settings) to 31 s (9 atoms, 392 k-points, spin-polarised) on 4 vCPUs (AMD EPYC), summing to 2.6 min.", "Our DFT code, r²SCAN single point, 5 runs (18 atoms, spin-polarised): from 12 s (196 k-points) to 23 s (96 k-points, light settings) on 16 vCPUs (AMD EPYC), summing to 85 s.", "Our DFT code, r²SCAN single point with band energies, 2 runs (18 atoms, 196 k-points, spin-polarised): 17 s (bands at 16 k-points) and 32 s (bands at 70 k-points) on 16 vCPUs (AMD EPYC).", "Our DFT code, r²SCAN single point with band energies (18 atoms, 75 k-points, bands at 12 k-points, spin-polarised): 23 s on 16 vCPUs (Intel Xeon).", "Our DFT code, r²SCAN+SOC single point with band energies (18 atoms, 75 k-points, bands at 12 k-points, with a search for the band edges over many further k-points): 29 s on 16 vCPUs (AMD EPYC).", "Together these used 69 vCPU-minutes."]}}